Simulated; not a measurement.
{"material": "amorphous SiO₂/largely crystalline HfO₂ with an oxide layer of 75% Ge and 25% Ba", "family": "dipole layers between amorphous silica and largely crystalline hafnia", "design": {"dopant": "Ba", "codopant": "Ge", "share": 75}, "added_cations_1e14_per_cm2": {"Ba": 1.81, "Ge": 5.44}, "method": "Learned potentials made this structure. NEP89 quenched the two films, and PET-MAD relaxed them, and then, with every mass set to 25 u, melted the middle of the stack at 5000 K, held it at 3200 K for 4.5 ps, cooled it to 1400 K in 9 ps and then to 100 K, and relaxed it. r²SCAN at 500 eV (PAW, Γ point, dipole correction) then relaxed it for up to 12 steps, towards 0.12 eV/Å. Atoms tagged 0 stayed where the potentials put them, and those tagged 2 moved as one body. The undoped stacks' and crystalline oxides' values were calculated beforehand in the DFT code, with the same PAW files. A threshold shift is the vacuum step of a blank, which is the same stack with a layer of HfO₂, less this stack's.", "check_against_measurements": "This method missed its check: for six elements, differences between mean shifts were 0.32 V off, where 0.25 was allowed and predicting no change gives 0.44. That supports a large change's direction, and not its size. The other quantities are unchecked. No measured shift was compared for Ba. No measured shift was compared for Ge.", "limits": "There is no silicon channel, gate metal or fixed charge, and the layer was put at the interface by hand. The potentials have no explicit long-range electrostatics. PET-MAD's energies favour large dipoles more than r²SCAN's do, so it probably exaggerates differences between layers. The slab's free faces can set its gap. The melt's height is fixed by an assumed volume for each oxide, which the added thickness mostly repeats.", "note": "This is one small glass. Its step scatters from glass to glass by 0.6 to 1.2 V, depending on the layer, so only the mean of many is a prediction. A state's shares are as the DFT code divides it among the atoms, and another division would give other shares.", "zero_of_the_shifts": "The blank only adds HfO₂ to HfO₂, which should shift nothing, yet its vacuum step lies 0.26 ± 0.05 V from that of the stack with no layer, for an unknown cause. So the zero of these shifts is unsure by about that much, and those from the blank were mostly more negative than the measured ones.", "threshold_shift_of_all_cells_V": {"mean": -0.513, "standard_error": 0.077, "cells": 126, "mean_from_the_stack_with_no_layer": -0.243}, "r2SCAN": {"vacuum_step_hafnia_less_silica_eV": -1.696, "slab_gap_eV": 3.798, "highest_filled_state_shares": {"Si": 0.04, "O": 0.95, "Hf": 0.01, "Ge": 0.0, "Ba": 0.0}, "lowest_empty_state_shares": {"Si": 0.03, "O": 0.55, "Hf": 0.12, "Ge": 0.29, "Ba": 0.01}, "threshold_shift_V": -0.609, "largest_force_left_eV_per_angstrom": 0.105, "dopants": {"Ba": {"effective_coordination_number": 6.14, "oxygen_bond_angstrom": 2.731, "share_of_its_oxygens_on_Si": 0.69, "share_of_its_oxygens_on_Hf": 0.54}, "Ge": {"effective_coordination_number": 4.1, "oxygen_bond_angstrom": 1.777, "share_of_its_oxygens_on_Si": 0.5, "share_of_its_oxygens_on_Hf": 0.36}}, "Si_O_Si_bridges": 39, "oxygens_on_one_Si": 18, "O_O_bonds": 0}, "structure_from_the_learned_potentials": {"cell_angstrom": [10.5, 10.5, 29.0], "elements": "Si O Si Si Si O O Si O O Si O O O O O Si O Si O O O O Si O Si Si O O O O Si O O O Si Si Si O O O Si Si Si Si O Si O O O O O O Si O O Si O O O O O O O O O Si O O Si O O Hf Hf O O O O Hf O Hf O O O O O O O Hf O O O O Hf Hf O O O Hf Hf O O Hf Hf O O O Hf O O O O O O O Hf Hf O Hf O O O O O O O O Hf O Hf O Hf Hf O O Hf O Hf O Hf O Hf Hf O O O Ge Ge Ge O O O O Ba Ge O O Ba O O Ge O O O O Ge", "tags": "0001010000011000011101010110001101000011101101101010110000110100111010112122212111221112112122221221222122112211222122111122111212112112212211111111111111111111111111", "positions_angstrom": [[4.517, 4.554, 6.083], [3.075, 4.313, 6.777], [4.161, 9.939, 6.1], [5.819, 5.785, 11.103], [8.043, 7.101, 6.166], [4.506, 0.718, 10.079], [4.951, 3.144, 5.427], [3.866, 0.668, 8.581], [1.1, 3.578, 8.443], [8.564, 9.489, 8.532], [5.426, 1.963, 6.444], [9.335, 9.993, 10.895], [0.175, 1.764, 10.756], [9.339, 2.092, 8.171], [1.422, 2.11, 6.336], [8.844, 5.83, 5.57], [1.598, 0.598, 6.917], [5.77, 0.323, 12.496], [5.422, 1.203, 13.854], [6.698, 9.445, 10.297], [9.036, 8.365, 6.228], [1.64, 9.709, 14.792], [6.899, 2.22, 7.009], [9.421, 2.604, 13.609], [2.257, 0.732, 8.395], [3.078, 4.636, 12.122], [8.272, 9.1, 10.08], [7.51, 6.721, 7.664], [4.508, 1.939, 7.798], [8.569, 0.456, 6.275], [2.829, 7.74, 13.688], [1.617, 6.991, 12.944], [5.689, 4.797, 7.19], [2.078, 0.846, 12.759], [2.621, 10.382, 5.881], [6.006, 6.187, 7.962], [9.541, 4.578, 6.285], [8.461, 1.982, 6.79], [2.991, 4.481, 13.787], [5.63, 6.23, 9.53], [8.564, 7.733, 10.913], [9.264, 9.726, 7.064], [2.452, 0.472, 14.305], [2.113, 2.739, 16.449], [1.624, 3.633, 6.89], [5.315, 2.746, 13.738], [9.299, 7.478, 12.376], [5.227, 0.574, 5.629], [5.96, 6.856, 12.262], [0.638, 4.596, 6.026], [9.201, 5.855, 12.366], [5.017, 7.252, 7.242], [1.863, 7.649, 18.07], [2.028, 5.124, 14.977], [9.304, 4.631, 7.919], [4.519, 5.859, 5.092], [5.155, 7.275, 5.615], [0.322, 10.137, 7.109], [8.707, 8.234, 13.781], [0.386, 7.857, 12.354], [6.736, 7.377, 5.231], [8.428, 3.506, 12.718], [4.384, 8.617, 5.194], [4.37, 9.854, 7.74], [7.136, 4.831, 10.946], [9.552, 3.977, 10.318], [8.602, 4.596, 11.512], [8.979, 3.137, 5.768], [0.435, 3.083, 13.29], [10.008, 3.449, 8.804], [3.687, 8.806, 16.439], [2.12, 5.924, 11.833], [3.709, 2.858, 22.388], [1.99, 6.413, 19.761], [8.952, 1.448, 21.902], [3.711, 1.486, 23.862], [1.962, 3.976, 22.085], [10.362, 0.172, 19.696], [0.21, 2.862, 22.383], [5.441, 7.646, 18.216], [5.646, 0.932, 19.826], [5.578, 4.928, 18.156], [5.458, 1.448, 21.902], [3.707, 6.746, 23.833], [9.182, 1.099, 13.017], [0.348, 7.904, 20.196], [5.516, 10.174, 18.197], [1.964, 9.233, 22.074], [5.53, 6.384, 19.77], [10.458, 8.396, 16.324], [7.21, 4.307, 23.906], [0.147, 5.388, 20.072], [3.706, 4.304, 23.908], [0.212, 8.116, 22.354], [5.458, 5.454, 23.471], [8.958, 3.973, 22.091], [2.013, 1.641, 15.322], [3.715, 9.542, 23.892], [8.962, 0.192, 23.479], [3.736, 9.092, 18.448], [5.457, 3.974, 22.096], [0.212, 4.307, 23.9], [7.212, 8.113, 22.358], [7.254, 3.64, 18.605], [0.209, 6.746, 23.826], [5.455, 6.701, 21.88], [3.302, 2.68, 20.186], [8.895, 6.42, 19.776], [5.467, 9.231, 22.077], [1.962, 6.706, 21.875], [3.753, 0.152, 19.943], [8.952, 7.982, 18.443], [7.207, 1.488, 23.863], [0.214, 9.544, 23.892], [0.211, 1.487, 23.853], [0.272, 8.96, 18.476], [3.714, 8.114, 22.355], [7.207, 6.747, 23.834], [3.851, 3.875, 18.66], [3.795, 5.379, 20.057], [7.36, 2.428, 20.325], [8.752, 10.498, 16.354], [8.954, 6.703, 21.876], [7.216, 9.543, 23.897], [5.432, 2.511, 18.771], [8.936, 4.933, 18.229], [7.588, 0.031, 19.556], [1.961, 5.454, 23.464], [9.04, 2.358, 18.537], [7.207, 2.86, 22.389], [0.36, 2.65, 20.305], [7.061, 8.821, 18.233], [8.959, 5.454, 23.466], [0.961, 6.167, 14.276], [7.126, 7.829, 20.171], [5.464, 0.192, 23.481], [1.965, 1.45, 21.9], [0.131, 3.855, 18.709], [8.962, 9.231, 22.074], [1.965, 0.192, 23.478], [1.955, 4.804, 18.465], [1.907, 1.19, 19.756], [2.102, 7.998, 15.728], [9.072, 2.529, 15.162], [1.487, 2.323, 17.919], [4.09, 0.364, 14.368], [8.899, 1.225, 19.939], [7.841, 1.469, 15.867], [6.092, 0.499, 10.798], [1.238, 4.017, 15.883], [2.971, 6.06, 15.88], [7.228, 5.242, 20.059], [3.62, 3.24, 16.713], [5.48, 8.447, 14.059], [1.315, 2.214, 12.028], [6.631, 0.67, 14.857], [4.538, 4.826, 11.514], [5.433, 4.567, 15.279], [1.934, 10.174, 18.33], [7.041, 2.745, 16.741], [9.089, 1.134, 11.263], [7.487, 1.609, 10.62], [3.643, 7.884, 20.151], [7.406, 8.248, 16.231], [2.488, 3.306, 11.407], [8.919, 8.808, 15.529]]}, "structure_after_r2SCAN": {"cell_angstrom": [10.5, 10.5, 29.0], "elements": "Si O Si Si Si O O Si O O Si O O O O O Si O Si O O O O Si O Si Si O O O O Si O O O Si Si Si O O O Si Si Si Si O Si O O O O O O Si O O Si O O O O O O O O O Si O O Si O O Hf Hf O O O O Hf O Hf O O O O O O O Hf O O O O Hf Hf O O O Hf Hf O O Hf Hf O O O Hf O O O O O O O Hf Hf O Hf O O O O O O O O Hf O Hf O Hf Hf O O Hf O Hf O Hf O Hf Hf O O O Ge Ge Ge O O O O Ba Ge O O Ba O O Ge O O O O Ge", "tags": "0001010000011000011101010110001101000011101101101010110000110100111010112122212111221112112122221221222122112211222122111122111212112112212211111111111111111111111111", "positions_angstrom": [[4.517, 4.554, 6.083], [3.075, 4.313, 6.777], [4.161, 9.939, 6.1], [5.823, 5.262, 10.932], [8.043, 7.101, 6.166], [4.51, 0.599, 10.06], [4.951, 3.144, 5.427], [3.866, 0.668, 8.581], [1.1, 3.578, 8.443], [8.564, 9.489, 8.532], [5.426, 1.963, 6.444], [9.06, 9.477, 10.978], [0.076, 1.239, 10.404], [9.339, 2.092, 8.171], [1.422, 2.11, 6.336], [8.844, 5.83, 5.57], [1.598, 0.598, 6.917], [5.923, -0.231, 12.279], [5.49, 0.741, 13.552], [6.55, 9.025, 10.008], [9.036, 8.365, 6.228], [1.684, 9.172, 14.208], [6.899, 2.22, 7.009], [9.531, 2.252, 13.379], [2.257, 0.732, 8.395], [3.062, 4.11, 11.546], [8.141, 8.714, 9.884], [7.51, 6.721, 7.664], [4.508, 1.939, 7.798], [8.569, 0.456, 6.275], [2.877, 7.24, 13.096], [1.663, 6.504, 12.356], [5.689, 4.797, 7.19], [2.137, 0.348, 12.217], [2.621, 10.382, 5.881], [6.006, 6.187, 7.962], [9.541, 4.578, 6.285], [8.461, 1.982, 6.79], [3.004, 3.942, 13.196], [5.725, 6.127, 9.541], [8.525, 7.26, 10.49], [9.264, 9.726, 7.064], [2.471, -0.032, 13.77], [2.094, 2.215, 15.828], [1.624, 3.633, 6.89], [5.407, 2.255, 13.23], [9.335, 7.187, 11.951], [5.227, 0.574, 5.629], [5.888, 6.007, 12.336], [0.638, 4.596, 6.026], [9.098, 5.614, 12.226], [5.017, 7.252, 7.242], [1.863, 7.047, 17.452], [2.081, 4.607, 14.386], [9.304, 4.631, 7.919], [4.519, 5.859, 5.092], [5.155, 7.275, 5.615], [0.322, 10.137, 7.109], [8.798, 8.009, 13.297], [0.44, 7.4, 11.787], [6.736, 7.377, 5.231], [8.455, 3.285, 12.748], [4.384, 8.617, 5.194], [4.37, 9.854, 7.74], [7.17, 4.362, 10.73], [9.661, 3.744, 10.36], [8.585, 4.292, 11.467], [8.979, 3.137, 5.768], [0.493, 2.66, 12.821], [10.008, 3.449, 8.804], [3.698, 8.244, 15.837], [2.136, 5.423, 11.245], [3.696, 2.206, 21.744], [1.982, 5.783, 19.12], [8.94, 0.795, 21.259], [3.698, 0.834, 23.219], [1.949, 3.324, 21.442], [10.352, -0.441, 19.055], [0.198, 2.209, 21.74], [5.456, 7.065, 17.585], [5.614, 0.363, 19.177], [5.555, 4.356, 17.544], [5.445, 0.795, 21.258], [3.694, 6.094, 23.19], [9.119, 0.807, 12.764], [0.332, 7.256, 19.567], [5.51, 9.579, 17.589], [1.952, 8.581, 21.43], [5.502, 5.786, 19.128], [10.486, 7.882, 15.753], [7.197, 3.654, 23.263], [0.144, 4.746, 19.45], [3.693, 3.652, 23.265], [0.2, 7.464, 21.711], [5.445, 4.802, 22.828], [8.945, 3.321, 21.448], [1.884, 1.123, 14.718], [3.703, 8.89, 23.249], [8.95, -0.461, 22.836], [3.747, 8.492, 17.843], [5.445, 3.322, 21.452], [0.199, 3.654, 23.257], [7.2, 7.46, 21.715], [7.231, 3.099, 18.002], [0.196, 6.094, 23.182], [5.442, 6.049, 21.236], [3.337, 2.038, 19.534], [8.907, 5.813, 19.139], [5.454, 8.578, 21.433], [1.949, 6.054, 21.232], [3.741, -0.47, 19.318], [8.955, 7.384, 17.832], [7.194, 0.836, 23.22], [0.201, 8.892, 23.249], [0.199, 0.835, 23.21], [0.272, 8.36, 17.866], [3.701, 7.461, 21.712], [7.194, 6.094, 23.191], [3.86, 3.264, 18.005], [3.782, 4.748, 19.421], [7.334, 1.83, 19.688], [8.803, 9.984, 15.953], [8.941, 6.05, 21.233], [7.204, 8.891, 23.254], [5.448, 1.903, 18.056], [8.943, 4.344, 17.611], [7.566, -0.56, 18.962], [1.948, 4.802, 22.821], [8.989, 1.721, 17.862], [7.194, 2.208, 21.746], [0.304, 2.006, 19.65], [7.071, 8.253, 17.668], [8.946, 4.802, 22.823], [1.024, 5.674, 13.694], [7.122, 7.216, 19.551], [5.452, -0.46, 22.837], [1.953, 0.798, 21.257], [0.118, 3.251, 18.068], [8.949, 8.579, 21.431], [1.952, -0.46, 22.834], [1.944, 4.194, 17.834], [1.903, 0.573, 19.106], [2.096, 7.457, 15.134], [9.39, 1.993, 14.954], [1.496, 1.738, 17.293], [4.097, -0.052, 13.98], [8.898, 0.621, 19.301], [7.981, 1.034, 15.498], [6.089, 0.114, 10.598], [1.255, 3.531, 15.296], [3.032, 5.54, 15.277], [7.22, 4.657, 19.436], [3.614, 2.679, 16.055], [5.458, 8.009, 13.731], [1.305, 1.718, 11.573], [6.66, 0.24, 14.609], [4.525, 4.266, 10.936], [5.557, 4.211, 14.608], [1.936, 9.566, 17.706], [7.11, 2.437, 16.08], [9.03, 0.686, 11.03], [7.474, 1.208, 10.363], [3.651, 7.245, 19.519], [7.437, 7.748, 15.667], [2.443, 2.786, 10.85], [8.945, 8.386, 15.032]]}, "run_times": ["melt and quench of 2 cells with the learned potential PET-MAD, 64 runs (166 atoms): 2,185 to 6,612 s each on 4 vCPUs (AMD EPYC, Intel Xeon).", "r²SCAN relaxation, 128 runs (166 atoms): 106 to 1,053 s each on 16 vCPUs (AMD EPYC, Intel Xeon).", "HSE06 single point, 4 runs (166 atoms): 388 to 528 s each on 16 vCPUs (AMD EPYC)."]}